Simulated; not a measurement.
{"formula": "Na2AgPaCl8", "space_group": "P2/m", "property": "band gap", "method": {"name": "HSE06, without phonons or spin–orbit coupling, but for the values that name the coupling", "program": "dft", "known_error": "In our three tests on gaps that end in an empty f level, HSE06 without spin–orbit coupling lay 0 to 1.1 eV above the measured optical gap."}, "notes": ["The change that spin–orbit coupling makes to the gap is from HSE06 made self-consistent with it.", "Coordinates of k are in the reciprocal axes of the conventional cell.", "The remaining notes are on the crystal's structure and ground state.", "Few compounds of Pa have been made, so a missing competing phase is likelier than usual."], "values": {"band_gap_eV": 2.07, "gap_type": "indirect, but nearly direct", "valence_top_at": "zone-boundary point k = (0.5, 0.5, 0)", "conduction_bottom_at": "zone-boundary point k = (0.5, 0, −0.5)", "least_direct_gap_eV": 2.08, "least_direct_gap_at": "zone-boundary point k = (0.5, 0.5, 0)", "band_gap_with_spin_orbit_eV": 1.85, "gap_type_with_spin_orbit": "indirect", "least_direct_gap_with_spin_orbit_eV": 1.89}, "structure": {"cell": {"a": 6.055, "b": 8.529, "c": 6.389, "beta": 94.02}, "sites": [["Na", "2i", 0, 0.2229, 0], ["Ag", "1g", 0.5, 0, 0.5], ["Pa", "1h", 0.5, 0.5, 0.5], ["Cl", "2m", 0.2429, 0, 0.193], ["Cl", "2n", 0.2394, 0.5, 0.1638], ["Cl", "4o", 0.2658, 0.288, 0.6563]], "relaxed_in": "r²SCAN+rVV10", "starting_structure": "a calculated one from the Alexandria database"}, "ground_state": {"method": "r²SCAN+rVV10", "program": "dft", "energy_above_hull_meV_per_atom": 60, "band_gap_eV": 0.76, "band_gap_with_spin_orbit_eV": 0.59, "magnetic_order": "none"}, "notes_on_the_results": {"notes": ["The coupling changes the ground state's gap by at most a third, and on average narrows its direct gaps by under a third of the least one, so the bands are taken not to be inverted by it."]}, "run_times": {"this_property": ["HSE06 single point with band energies, 3 runs (12 atoms): from 2.0 min (12 k-points, bands at 8 k-points) to 3.8 min (48 k-points, bands at 6 k-points) on 16 vCPUs (Intel Xeon), summing to 8.8 min.", "HSE06+SOC single point with band energies (12 atoms, 36 k-points, bands at 2 k-points): 5.9 min on 32 vCPUs (Intel Xeon).", "Together these used 5.5 vCPU-hours."]}}